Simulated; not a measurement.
{"material": "Bi(0001) on Sr-ended SrVO₃(001) (cubic perovskite structure)", "family": "metal films on metallic oxides", "design": {"metal": "Bi(0001)", "substrate": "SrVO3(001):Sr"}, "interface": "Bi(0001) on Sr-ended SrVO₃(001) (cubic perovskite structure)", "metal_structure": "α-arsenic", "model": "A clean film on a clean face, at 0 K. It is strained to a common cell with at least six of its atoms to a layer, and never to a smaller one or a multiple of that, even where the two lattices match, so it usually meets the face at many different sites. The work of adhesion is the work to part them, or twice the metal's surface energy if that is less. The contact angle follows from it by the Young–Dupré equation.", "method": "r²SCAN+rVV10 with PAW, in the DFT code. The learned potential PET-MAD searched for the face's reconstruction and the film's placing, and DFT relaxed the lowest that it found, with the ceramic's lower half held and the film's outer layers rigid. There is no dipole correction. Each material's crystal, the ceramic's surface energy and the metal's were calculated once beforehand, and aren't among this design's timed runs. The crystals are from the DFT code, and a surface energy whose method isn't given above is from the DFT code.", "check_against_measurements": {"summary": "No measurement of wetting was found for these crystals, so the values are unchecked. On insulating oxides and halides, the same method's changes were 0.73 J/m² off, against 0.84 for predicting none.", "properties": {}}, "known_limit": "There is no Hubbard U, and no spin unless the metal is a magnet, so the oxide's metal ions at the cut face may be poorly described.", "warnings": ["This face's ending names its highest atoms, or an ionic crystal's highest cation, which needn't make up its whole outer plane.", "There is no spin–orbit coupling, which weakens the bonds of metallic bismuth, and lowers the conduction edge of a compound of lead or bismuth."], "work_of_adhesion_J_per_m2": 0.55, "work_to_part_J_per_m2": 0.55, "work_to_part_before_sides_relax_J_per_m2": 0.65, "work_to_part_by_PET_MAD_J_per_m2": 0.37, "given_back_as_sides_relax_J_per_m2": {"film": 0.01, "ceramic": 0.1}, "contact_angle_degrees": 39, "metal_surface_energy_J_per_m2": 0.31, "ceramic_surface_energy_mean_of_both_faces_J_per_m2": 1.51, "first_layer_above_highest_ceramic_atom_angstrom": 3.37, "first_layer_to_nearest_ceramic_atom": {"Bi–Sr": {"least_angstrom": 3.51, "mean_angstrom": 3.62, "film_atoms": 6, "film_atoms_near_the_least": 6, "near_means_within_angstrom": 0.35}, "Bi–O": {"least_angstrom": 3.68, "mean_angstrom": 3.89, "film_atoms": 6, "film_atoms_near_the_least": 5, "near_means_within_angstrom": 0.35}, "Bi–V": {"least_angstrom": 5.38, "mean_angstrom": 5.56, "film_atoms": 6, "film_atoms_near_the_least": 5, "near_means_within_angstrom": 0.35}}, "in_the_top_angstrom_of_a_cell_of_the_bare_face": "1 O and 1 Sr", "area_angstrom2": 102.0, "film_principal_strains": [0.022, -0.0599], "angle_as_laid_between_film_shortest_in_plane_bond_and_face_shortest_repeat_degrees": 0.0, "k_mesh": [3, 2, 1], "crystals": ["SrVO₃ is indexed in Pm-3m, with a = 3.818 Å, as DFT relaxed it. It started from the Crystallography Open Database's entry 1512117, which PET-MAD relaxed first.", "Bi is indexed in R-3m, with a = 4.521 Å, c = 12.034 Å, as DFT relaxed it. It started from the Crystallography Open Database's entry 9009658, which PET-MAD relaxed first."], "structure_relaxed_by_PET_MAD": {"cell_angstrom": [[3.818, 7.636, 0.0], [-11.453, 3.818, 0.0], [0.0, 0.0, 33.909]], "elements": ["Sr", "Sr", "Sr", "Sr", "Sr", "Sr", "Sr", "O", "O", "O", "O", "O", "O", "O", "V", "V", "V", "V", "V", "V", "V", "O", "O", "O", "O", "O", "O", "O", "O", "O", "O", "O", "O", "O", "O", "Sr", "Sr", "Sr", "Sr", "Sr", "Sr", "Sr", "O", "O", "O", "O", "O", "O", "O", "V", "V", "V", "V", "V", "V", "V", "O", "O", "O", "O", "O", "O", "O", "O", "O", "O", "O", "O", "O", "O", "Sr", "Sr", "Sr", "Sr", "Sr", "Sr", "Sr", "O", "O", "O", "O", "O", "O", "O", "V", "V", "V", "V", "V", "V", "V", "O", "O", "O", "O", "O", "O", "O", "O", "O", "O", "O", "O", "O", "O", "Bi", "Bi", "Bi", "Bi", "Bi", "Bi", "Bi", "Bi", "Bi", "Bi", "Bi", "Bi", "Bi", "Bi", "Bi", "Bi", "Bi", "Bi", "Bi", "Bi", "Bi", "Bi", "Bi", "Bi", "Bi", "Bi", "Bi", "Bi", "Bi", "Bi", "Bi", "Bi", "Bi", "Bi", "Bi", "Bi"], "positions_angstrom": [[-7.647, 3.824, 15.0], [-7.638, 7.645, 14.978], [-3.827, 3.827, 15.001], [-3.819, 7.638, 14.969], [-7.649, 11.452, 14.985], [-0.002, 3.829, 15.0], [-0.002, 7.637, 14.969], [-1.908, 9.529, 15.021], [-5.732, 5.734, 15.022], [-1.913, 1.896, 15.024], [-1.911, 5.733, 15.022], [-5.721, 9.533, 15.02], [-9.548, 5.725, 15.023], [1.911, 5.723, 15.021], [-1.912, 9.549, 13.18], [-5.732, 5.728, 13.18], [-1.912, 1.914, 13.182], [-1.914, 5.726, 13.178], [-5.729, 9.548, 13.177], [-9.55, 5.729, 13.182], [1.905, 5.727, 13.175], [-3.818, 9.55, 13.148], [-7.638, 5.725, 13.152], [-3.819, 1.914, 13.15], [-3.82, 5.723, 13.151], [-7.636, 9.546, 13.149], [-0.003, 1.912, 13.154], [-0.001, 5.724, 13.151], [-5.73, 3.818, 13.162], [-5.728, 7.636, 13.14], [-1.91, 3.818, 13.16], [-1.912, 7.635, 13.14], [-9.548, 3.818, 13.155], [-9.547, 7.635, 13.149], [1.906, 7.635, 13.145], [-7.638, 3.819, 11.203], [-7.637, 7.635, 11.202], [-3.821, 3.818, 11.203], [-3.819, 7.636, 11.201], [-0.003, 0.002, 11.203], [-0.003, 3.817, 11.202], [-0.002, 7.638, 11.202], [-5.726, 1.913, 11.237], [-5.728, 5.722, 11.238], [-1.91, 1.911, 11.239], [-1.91, 5.722, 11.238], [-5.726, 9.547, 11.237], [-9.546, 5.726, 11.239], [1.908, 5.726, 11.238], [-5.727, 1.909, 9.314], [-5.727, 5.727, 9.314], [-1.909, 1.909, 9.314], [-1.909, 5.727, 9.314], [-5.727, 9.545, 9.314], [-9.545, 5.727, 9.314], [1.909, 5.727, 9.314], [-3.818, 9.545, 9.314], [-7.636, 5.727, 9.314], [-3.818, 1.909, 9.314], [-3.818, 5.727, 9.314], [-7.636, 9.545, 9.314], [-0.0, 1.909, 9.314], [0.0, 5.727, 9.314], [-5.727, 3.818, 9.314], [-5.727, 7.636, 9.314], [-1.909, 3.818, 9.314], [-1.909, 7.636, 9.314], [-9.545, 3.818, 9.314], [1.909, 3.818, 9.314], [1.909, 7.636, 9.314], [-7.633, 3.817, 7.322], [-7.633, 7.635, 7.322], [-3.815, 3.817, 7.322], [-3.815, 7.635, 7.322], [-11.451, 3.817, 7.322], [0.003, 3.817, 7.322], [0.003, 7.635, 7.322], [-1.907, 9.542, 7.396], [-5.725, 5.724, 7.396], [-1.907, 1.906, 7.396], [-1.907, 5.724, 7.396], [-5.725, 9.542, 7.396], [-9.543, 5.724, 7.396], [1.91, 5.724, 7.396], [-5.725, 1.912, 5.61], [-5.725, 5.73, 5.61], [-1.907, 1.912, 5.61], [-1.907, 5.73, 5.61], [-5.725, 9.548, 5.61], [-9.542, 5.73, 5.61], [1.911, 5.73, 5.61], [-3.812, 9.548, 5.5], [-7.63, 5.73, 5.5], [-3.812, 1.912, 5.5], [-3.812, 5.73, 5.5], [-7.63, 9.548, 5.5], [0.006, 1.912, 5.5], [0.006, 5.73, 5.5], [-5.715, 3.811, 5.5], [-5.715, 7.629, 5.5], [-1.897, 3.811, 5.5], [-1.897, 7.629, 5.5], [-9.533, 3.811, 5.5], [-9.533, 7.629, 5.5], [1.92, 7.629, 5.5], [0.472, 7.328, 18.512], [2.364, 11.132, 18.468], [-2.073, 11.127, 18.45], [-6.53, 11.125, 18.479], [-0.174, 14.968, 18.537], [-4.638, 14.957, 18.497], [2.666, 8.611, 20.118], [4.533, 12.417, 20.119], [0.092, 12.407, 20.113], [-4.342, 12.412, 20.1], [-1.794, 8.62, 20.135], [-2.463, 16.241, 20.139], [3.11, 6.01, 22.785], [5.019, 9.828, 22.785], [0.564, 9.828, 22.785], [-3.89, 9.828, 22.785], [2.473, 13.646, 22.785], [-1.981, 13.646, 22.785], [0.777, 7.283, 24.398], [2.686, 11.101, 24.398], [-1.769, 11.101, 24.398], [-6.223, 11.101, 24.398], [0.14, 14.919, 24.398], [-4.314, 14.919, 24.398], [2.898, 8.556, 26.796], [4.807, 12.373, 26.796], [0.352, 12.373, 26.796], [-4.102, 12.373, 26.796], [-1.556, 8.556, 26.796], [-2.193, 16.191, 26.796], [3.11, 6.01, 28.409], [5.019, 9.828, 28.409], [0.564, 9.828, 28.409], [-3.89, 9.828, 28.409], [2.473, 13.646, 28.409], [-1.981, 13.646, 28.409]]}, "structure_relaxed_by_DFT": {"cell_angstrom": [[3.818, 7.636, 0.0], [-11.453, 3.818, 0.0], [0.0, 0.0, 33.909]], "elements": ["Sr", "Sr", "Sr", "Sr", "Sr", "Sr", "Sr", "O", "O", "O", "O", "O", "O", "O", "V", "V", "V", "V", "V", "V", "V", "O", "O", "O", "O", "O", "O", "O", "O", "O", "O", "O", "O", "O", "O", "Sr", "Sr", "Sr", "Sr", "Sr", "Sr", "Sr", "O", "O", "O", "O", "O", "O", "O", "V", "V", "V", "V", "V", "V", "V", "O", "O", "O", "O", "O", "O", "O", "O", "O", "O", "O", "O", "O", "O", "Sr", "Sr", "Sr", "Sr", "Sr", "Sr", "Sr", "O", "O", "O", "O", "O", "O", "O", "V", "V", "V", "V", "V", "V", "V", "O", "O", "O", "O", "O", "O", "O", "O", "O", "O", "O", "O", "O", "O", "Bi", "Bi", "Bi", "Bi", "Bi", "Bi", "Bi", "Bi", "Bi", "Bi", "Bi", "Bi", "Bi", "Bi", "Bi", "Bi", "Bi", "Bi", "Bi", "Bi", "Bi", "Bi", "Bi", "Bi", "Bi", "Bi", "Bi", "Bi", "Bi", "Bi", "Bi", "Bi", "Bi", "Bi", "Bi", "Bi"], "positions_angstrom": [[-7.645, 3.823, 14.98], [-7.622, 7.642, 14.934], [-3.816, 3.824, 14.981], [-3.813, 7.639, 14.92], [-7.648, 11.454, 14.947], [0.013, 3.825, 14.96], [-0.007, 7.636, 14.926], [-1.906, 9.526, 14.995], [-5.731, 5.731, 15.0], [-1.914, 1.896, 14.998], [-1.91, 5.73, 14.997], [-5.719, 9.534, 14.994], [-9.548, 5.725, 15.0], [1.913, 5.724, 14.994], [-1.908, 9.552, 13.16], [-5.727, 5.723, 13.162], [-1.909, 1.914, 13.162], [-1.909, 5.723, 13.16], [-5.724, 9.55, 13.158], [-9.544, 5.727, 13.163], [1.91, 5.727, 13.158], [-3.816, 9.554, 13.127], [-7.636, 5.723, 13.133], [-3.818, 1.917, 13.129], [-3.818, 5.72, 13.131], [-7.634, 9.548, 13.127], [-0.001, 1.912, 13.132], [0.001, 5.723, 13.129], [-5.727, 3.818, 13.142], [-5.724, 7.635, 13.119], [-1.907, 3.817, 13.138], [-1.91, 7.634, 13.116], [-9.546, 3.818, 13.134], [-9.541, 7.635, 13.128], [1.906, 7.635, 13.123], [-7.636, 3.819, 11.197], [-7.634, 7.635, 11.195], [-3.818, 3.818, 11.197], [-3.817, 7.636, 11.195], [-0.001, 0.002, 11.196], [0.001, 3.817, 11.196], [-0.001, 7.637, 11.195], [-5.726, 1.914, 11.228], [-5.727, 5.721, 11.229], [-1.908, 1.912, 11.229], [-1.909, 5.721, 11.228], [-5.726, 9.548, 11.227], [-9.545, 5.725, 11.229], [1.909, 5.725, 11.227], [-5.727, 1.909, 9.314], [-5.727, 5.727, 9.314], [-1.909, 1.909, 9.314], [-1.909, 5.727, 9.314], [-5.727, 9.545, 9.314], [-9.545, 5.727, 9.314], [1.909, 5.727, 9.314], [-3.818, 9.545, 9.314], [-7.636, 5.727, 9.314], [-3.818, 1.909, 9.314], [-3.818, 5.727, 9.314], [-7.636, 9.545, 9.314], [0.0, 1.909, 9.314], [0.0, 5.727, 9.314], [-5.727, 3.818, 9.314], [-5.727, 7.636, 9.314], [-1.909, 3.818, 9.314], [-1.909, 7.636, 9.314], [-9.545, 3.818, 9.314], [1.909, 3.818, 9.314], [1.909, 7.636, 9.314], [-7.633, 3.817, 7.322], [-7.633, 7.635, 7.322], [-3.815, 3.817, 7.322], [-3.815, 7.635, 7.322], [-11.451, 3.817, 7.322], [0.003, 3.817, 7.322], [0.003, 7.635, 7.322], [-1.907, 9.542, 7.396], [-5.725, 5.724, 7.396], [-1.907, 1.906, 7.396], [-1.907, 5.724, 7.396], [-5.725, 9.542, 7.396], [-9.543, 5.724, 7.396], [1.91, 5.724, 7.396], [-5.725, 1.912, 5.61], [-5.725, 5.73, 5.61], [-1.907, 1.912, 5.61], [-1.907, 5.73, 5.61], [-5.725, 9.548, 5.61], [-9.542, 5.73, 5.61], [1.911, 5.73, 5.61], [-3.812, 9.548, 5.5], [-7.63, 5.73, 5.5], [-3.812, 1.912, 5.5], [-3.812, 5.73, 5.5], [-7.63, 9.548, 5.5], [0.006, 1.912, 5.5], [0.006, 5.73, 5.5], [-5.715, 3.811, 5.5], [-5.715, 7.629, 5.5], [-1.897, 3.811, 5.5], [-1.897, 7.629, 5.5], [-9.533, 3.811, 5.5], [-9.533, 7.629, 5.5], [1.92, 7.629, 5.5], [0.516, 7.337, 18.409], [2.415, 11.143, 18.333], [-2.017, 11.128, 18.308], [-6.474, 11.141, 18.356], [-0.139, 14.992, 18.417], [-4.597, 14.989, 18.386], [2.732, 8.627, 19.982], [4.581, 12.423, 20.001], [0.153, 12.421, 19.965], [-4.264, 12.428, 19.948], [-1.746, 8.635, 20.003], [-2.409, 16.265, 20.015], [3.084, 6.051, 22.518], [4.993, 9.869, 22.518], [0.539, 9.869, 22.518], [-3.916, 9.869, 22.518], [2.448, 13.687, 22.518], [-2.007, 13.687, 22.518], [0.751, 7.324, 24.131], [2.66, 11.142, 24.131], [-1.794, 11.142, 24.131], [-6.249, 11.142, 24.131], [0.114, 14.96, 24.131], [-4.34, 14.96, 24.131], [2.872, 8.596, 26.529], [4.781, 12.414, 26.529], [0.326, 12.414, 26.529], [-4.128, 12.414, 26.529], [-1.582, 8.596, 26.529], [-2.219, 16.232, 26.529], [3.084, 6.051, 28.142], [4.993, 9.869, 28.142], [0.539, 9.869, 28.142], [-3.916, 9.869, 28.142], [2.448, 13.687, 28.142], [-2.007, 13.687, 28.142]]}, "run_times": ["search of a film's placings with PET-MAD (141 atoms): 133 s on 16 vCPUs (AMD EPYC).", "r²SCAN+rVV10 relaxation of a slab, 5 runs (36 to 141 atoms): 45 to 860 s each on 16 vCPUs (AMD EPYC, Intel Xeon).", "r²SCAN+rVV10 relaxation of a joined cell (141 atoms): 194 s on 16 vCPUs (AMD EPYC).", "r²SCAN+rVV10 relaxation of a bare slab, 2 runs (105 atoms): 180 to 340 s each on 16 vCPUs (AMD EPYC, Intel Xeon).", "r²SCAN+rVV10 relaxation of a bare film in the DFT code, 2 runs (36 atoms): 237 to 257 s each on 16 vCPUs (Intel Xeon)."]}